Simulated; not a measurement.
{"material": "amorphous Si₅₇Ba₃₃Al₁₀ oxynitride with 16% N", "nominal_atomic_percent": {"Al": 4.0, "Ba": 13.2, "N": 9.6, "O": 50.4, "Si": 22.8}, "how_its_cells_were_made": "The learned potential PET-MAD-S 1.6 cooled 6 melts of about 102 atoms (starting temperature 3800 to 4300 K) at 84 to 94 K/ps, with its pressure corrected to DFT's, to 45% of their starting temperature, and then to 300 K in a few ps. VASP, in r²SCAN+rVV10 without spin, then relaxed each glass's atoms and volume at 0 K. Springs kept the hot anions from pairing. So fast a quench leaves more disorder than a real glass has, and the composition may really crystallise or unmix.", "cell": "Number 2 of 6. One cell's values scatter about the glass's.", "atoms_in_the_cell": {"Al": 4, "Ba": 14, "N": 10, "O": 53, "Si": 24}, "structure": {"method": "A learned potential's quench, last relaxed in r²SCAN+rVV10 by our DFT code.", "cubic_cell_side_angstrom": 11.618, "positions_angstrom": {"Al": [[7.93, 2.57, 5.21], [4.11, 6.96, 6.32], [4.77, 5.57, 8.66], [10.5, 1.23, 6.25]], "Ba": [[9.33, 8.21, 11.27], [7.07, 4.82, 1.34], [4.13, 3.47, 6.07], [9.88, 7.02, 3.68], [2.55, 0.46, 7.03], [7.43, 2.44, 8.65], [0.78, 4.13, 3.79], [2.08, 6.7, 0.75], [4.27, 0.02, 2.99], [8.85, 9.23, 6.78], [8.01, 0.63, 0.37], [0.82, 7.13, 7.57], [1.75, 1.95, 0.2], [10.85, 11.4, 9.31]], "N": [[6.99, 0.92, 5.22], [5.58, 7.3, 3.18], [8.61, 5.15, 7.3], [6.11, 11.58, 10.2], [5.49, 8.17, 6.05], [7.66, 8.91, 4.38], [6.46, 7.43, 0.43], [6.48, 10.56, 7.55], [3.79, 11.32, 0.36], [2.75, 6.37, 3.29]], "O": [[3.99, 9.25, 7.97], [6.89, 3.85, 5.72], [0.67, 6.32, 5.09], [0.06, 1.66, 7.52], [1.24, 8.49, 3.64], [11.34, 1.43, 4.7], [9.86, 7.21, 8.58], [2.23, 4.2, 1.43], [11.25, 10.21, 2.87], [11.39, 11.42, 0.37], [4.18, 1.89, 10.55], [9.32, 2.65, 6.39], [11.28, 4.27, 7.21], [4.76, 10.87, 5.85], [0.26, 3.3, 9.58], [4.94, 6.71, 9.92], [1.72, 9.81, 1.21], [6.65, 2.93, 11.05], [2.98, 9.03, 10.58], [6.42, 9.68, 2.09], [9.51, 4.65, 9.67], [6.41, 1.09, 2.4], [11.39, 6.48, 11.23], [9.78, 11.51, 6.95], [5.99, 5.64, 7.4], [1.23, 10.89, 4.83], [9.62, 2.07, 10.22], [10.77, 3.9, 0.25], [5.31, 1.47, 7.24], [5.01, 3.94, 9.23], [8.49, 10.51, 9.6], [9.9, 4.67, 4.89], [9.21, 5.95, 1.06], [8.42, 2.25, 3.58], [4.5, 4.19, 0.22], [10.93, 9.02, 5.33], [1.46, 9.81, 8.51], [3.42, 6.03, 7.66], [3.78, 2.23, 1.96], [2.68, 7.81, 5.72], [4.61, 5.75, 5.1], [1.2, 0.55, 2.5], [4.1, 8.72, 1.32], [7.6, 6.42, 9.75], [8.38, 11.21, 3.07], [7.35, 6.43, 5.18], [11.56, 5.7, 2.11], [2.37, 1.64, 4.64], [4.7, 4.67, 2.72], [6.53, 8.81, 9.6], [3.43, 11.34, 9.37], [8.97, 8.93, 1.95], [2.14, 3.17, 7.64]], "Si": [[0.61, 3.13, 7.97], [7.49, 0.89, 3.54], [5.11, 3.22, 10.68], [4.36, 6.09, 3.53], [6.32, 7.38, 10.38], [8.91, 5.95, 8.83], [0.5, 10.85, 1.66], [3.2, 9.79, 0.44], [6.88, 10.41, 9.3], [7.16, 5.33, 6.37], [10.73, 5.53, 0.74], [1.87, 7.2, 4.43], [10.39, 3.47, 10.34], [9.84, 4.3, 6.42], [2.93, 9.78, 9.13], [6.47, 7.79, 4.67], [6.0, 0.27, 6.44], [7.91, 9.64, 2.9], [1.11, 0.78, 4.15], [5.19, 9.58, 6.88], [4.51, 0.26, 10.57], [5.68, 8.25, 1.67], [3.76, 3.78, 1.67], [0.29, 9.63, 4.26]]}}, "density": {"method": "The volume that VASP's r²SCAN+rVV10 gave after the learned potential's quench.", "known_error": "It was 4% from the measured density (root mean square) in 45 oxide glasses and dense films.", "g_per_cm3": 3.91}, "thermal_conductivity": {"method": "Calculated by the harmonic theory of Allen and Feldman, in r²SCAN+rVV10 without spin, by our plane-wave PAW DFT code. That relaxed the cell's atoms again at its volume, to 0.003 eV/Å, and found its force constants by perturbation theory, at 500 eV and Γ. They were interpolated to 4×4×4 wavevectors, with the long-ranged forces of the Born charges. A mode's diffusivity sums its couplings to the others by the heat flux, and we gave that sum's delta function a Gaussian's standard deviation of 1.2 meV, which is four spacings of the lower half of the modes. The modes have Bose–Einstein statistics, and the structure is frozen at every temperature. Anharmonicity, the long free paths of sound waves, any electrons' heat and a film's interfaces are left out.", "known_error": "It usually reads low, and it failed its check on films. For about 55 bulk oxide glasses at room temperature, it gave a median 0.8 of the measured value, and 0.65 to 1.1 for eight in ten. About a quarter of those were measured as diffusivities, which we multiplied by our own heat capacities. For 19 oxide and nitride films the median was 0.8 too, but that range was 0.5 to 1.6, and it predicted the changes between one laboratory's films no better than assuming none. In–Zn and In–Ga–Zn oxides read 0.45 to 0.75, and no oxide of Hf or Zr could be checked. Other temperatures are nearly unchecked, and the cold values can be much lower still, as Si₃N₄'s was at 100 K.", "at_300_k_w_per_m_k": 0.592, "along_x_y_and_z_at_300_k_w_per_m_k": [0.434, 0.649, 0.694], "by_temperature_w_per_m_k": {"100 K": 0.323, "150 K": 0.429, "200 K": 0.501, "250 K": 0.553, "300 K": 0.592, "400 K": 0.645, "500 K": 0.677, "600 K": 0.698}}, "dielectric_response": {"method": "Perturbation theory in r²SCAN+rVV10 by our DFT code, on a shifted 2×2×2 mesh, with the ions' part from the harmonic modes at Γ. One soft mode can dominate that part in a cell.", "known_error": "These weren't themselves checked against measurements. In 356 oxide cells both constants were a median 2% above those of a method in VASP, whose static constant erred by about 25% against measured oxides. That one was 1.6 to 1.8 times too high for five of nine films with much La or Zr, and only 0.4 to 0.6 of the four highest measured constants, those of Nb₂O₅, SrTa₂O₆, LaLuO₃ and a bismuth borate.", "electronic_dielectric_constant": 2.93, "static_dielectric_constant": 9.39, "mean_born_charges_e": {"Al": 2.62, "Ba": 2.65, "N": -2.2, "O": -1.88, "Si": 3.08}}, "run_times": ["r²SCAN+rVV10 relaxation, perturbation theory with a field and Allen–Feldman sums in our DFT code (105 atoms): 488 s on 16 vCPUs (AMD EPYC)."]}